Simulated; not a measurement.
{"formula": "Cs5TaO4Cl2", "space_group": "Amm2", "property": "orbital make-up of the electronic states", "method": {"name": "r²SCAN+rVV10, with Löwdin's projections of the states", "program": "our DFT code", "known_error": "In our tests on 61 crystals, our DFT code and VASP agreed within 0.05 eV on a centre and 1 point on a share nine times in ten, but another choice of orbitals often changes a share by 10 to 60% of itself, and typically moves a centre by 0.1 eV, or by 0.3 for an early metal's d and 0.7 for a metal's p."}, "notes": ["Our DFT code projects the states on free atoms' orbitals, made orthogonal by Löwdin's method, and our own script averages over energy, so counts and shares are approximate.", "A shell's centre is the mean energy of the middle 80% of its filled states, over all its element's atoms, and its marks are the means around their 10% and 90% points. Its count includes its share of the bonds, so a formally empty shell has one too.", "What a shell has below the lowest energy that is counted, as in the 2s bands of N, O and F, is left out, so its count can be short.", "Energies are from the valence-band top, and states are counted down to −12 eV, or −17 for Cs 5p. A shell may have gaps between its marks, so its centre is a mean and needn't be a level. Weight in a distant band can pull a mark far out, and the centre too.", "The shares of the highest filled and the lowest empty state are means over any states that are degenerate with them. Those within 0.3 eV can differ, since a flatter band nearby can outweigh that state.", "The empty d shell of Cs isn't projected on, so the other atoms' shares take in part of that weight.", "These states are calculated without spin–orbit coupling, which would split Cs 5p and Ta 5d.", "The remaining notes are on the crystal's structure and ground state.", "In a wide-gap oxide of Ti, V, Nb, Ta, Mo or W, the gap in r²SCAN+rVV10 is typically 0 to 15% below the measured edge of absorption, by our tests."], "caution": "Some of these results are doubtful; see the notes after them.", "values": {"filled_shells": {"Cs 5p": {"electrons_per_atom": 5.9, "centre_eV": -6.9, "lower_mark_eV": -7.5, "upper_mark_eV": -6.3}, "Ta 5d": {"electrons_per_atom": 2.6, "centre_eV": -2.05, "lower_mark_eV": -2.3, "upper_mark_eV": -1.9}, "O 2p": {"electrons_per_atom": 5.0, "centre_eV": -1.1, "lower_mark_eV": -2.2, "upper_mark_eV": -0.1}, "Cl 3p": {"electrons_per_atom": 5.8, "centre_eV": -1.13, "lower_mark_eV": -1.6, "upper_mark_eV": -0.6}}, "shares_within_0.3_eV_of_the_valence_band_top_percent": {"O 2p": 95, "Cl 3p": 1, "the rest": 4}, "shares_within_0.3_eV_of_the_conduction_band_bottom_percent": {"Cl 3p": 1, "O 2p": 1, "the rest": 98}, "shares_of_the_highest_filled_state_percent": {"O 2p": 96, "Cl 3p": 1, "the rest": 4}, "shares_of_the_lowest_empty_state_percent": {"the rest": 100}}, "structure": {"cell": {"a": 9.183, "b": 10.878, "c": 7.029}, "sites": [["Cs", "2a", 0, 0, 0], ["Cs", "8f", 0.2939, 0.1781, 0.3676], ["Ta", "2b", 0.5, 0, 0.8746], ["O", "4c", 0.3363, 0, 0.0303], ["O", "4e", 0.5, 0.1393, 0.7195], ["Cl", "4d", 0, 0.1926, 0.6376]], "relaxed_in": "r²SCAN+rVV10", "starting_structure": "a calculated one from the Alexandria database"}, "ground_state": {"method": "r²SCAN+rVV10", "program": "our DFT code", "energy_above_hull_meV_per_atom": 62, "magnetic_order": "none"}, "notes_on_the_results": {"notes": ["The highest energy at which Cs 5p holds most of the states is −6.29 eV, and the next band begins 4.00 eV above that.", "The rest of the states lies in shells that aren't named, such as most elements' outer s, or in no orbital, as between the atoms. At the conduction-band bottom it is so large that the named shells are a poor description. Most metals' empty p shells aren't projected on, so their neighbours' counts and shares take in part of that weight."]}, "run_times": {"this_property": ["Our DFT code, r²SCAN+rVV10 single point with density of states (12 atoms, 75 k-points, 600-point k-mesh for the density of states): 67 s on 16 vCPUs (Intel Xeon)."]}}